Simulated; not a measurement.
{"formula": "Pt3Cu2", "space_group": "P-3m1", "property": "Bader charges", "method": {"name": "r²SCAN, with Bader's analysis of the density", "program": "our DFT code", "known_error": "In our tests on over 100 crystals, our DFT code's and VASP's mean charges of an element differed by 0.01 e in the median, and by about 0.3 e at most, in perchlorates, where our DFT code's match a calculation with all the electrons."}, "notes": ["Sites are numbered by element in the order of the structure's list, and are given only where an element's atoms differ by 0.05 e or more.", "A Bader charge is not an oxidation state: in a salt it's usually smaller, and in an alloy it also counts how the atoms share the space.", "Our own script averages the atoms' charges, and gives any maximum of the density on a bond between two like atoms of a non-metal or metalloid to those atoms.", "Electrons between the atoms, as in an electride, count as an atom's unless the density has a maximum there.", "The values leave out spin–orbit coupling."], "caution": "The crystal's structure or ground state is in some doubt; see the notes after the results.", "structure": {"cell": {"a": 2.712, "c": 10.993}, "sites": [["Pt", "1a", 0, 0, 0], ["Pt", "2d", "1/3", "2/3", 0.387], ["Cu", "2d", "1/3", "2/3", 0.8061]], "relaxed_in": "r²SCAN", "starting_structure": "a calculated one from the Alexandria database"}, "values": {"mean_charges_e": {"Pt": -0.24, "Cu": 0.35}, "charges_of_unlike_sites_e": {"Pt1": -0.33, "Pt2": -0.19}, "mean_basin_volumes_Å3": {"Pt": 16.2, "Cu": 10.8}}, "ground_state": {"method": "r²SCAN", "program": "our DFT code", "energy_above_hull_meV_per_atom": 31, "magnetic_order": "none"}, "notes_on_the_results": {"notes": ["The remaining notes are on the crystal's structure and ground state.", "Another structure of this formula, one from Alexandria in space group R-3m, lies 13 meV per atom below the crystal."]}, "run_times": {"this_property": ["Our DFT code, r²SCAN single point with Bader charges (5 atoms, 1,620 k-points): 16 s on 4 vCPUs (Intel Xeon)."]}}